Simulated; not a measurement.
{"material": "amorphous SiO₂/largely crystalline HfO₂ with an oxide layer of 75% P and 25% Ta", "family": "dipole layers between amorphous silica and largely crystalline hafnia", "design": {"dopant": "Ta", "codopant": "P", "share": 75}, "added_cations_1e14_per_cm2": {"P": 5.44, "Ta": 1.81}, "method": "Learned potentials made this structure. NEP89 quenched the two films, and PET-MAD relaxed them, and then, with every mass set to 25 u, melted the middle of the stack at 5000 K, held it at 3200 K for 4.5 ps, cooled it to 1400 K in 9 ps and then to 100 K, and relaxed it. r²SCAN at 500 eV (PAW, Γ point, dipole correction) then relaxed it for up to 12 steps, towards 0.12 eV/Å. Atoms tagged 0 stayed where the potentials put them, and those tagged 2 moved as one body. The undoped stacks' and crystalline oxides' values were calculated beforehand in the DFT code, with the same PAW files. A threshold shift is the vacuum step of a blank, which is the same stack with a layer of HfO₂, less this stack's. In trials with P alone, no chain of bonds joined the silica to the hafnia in 3 of 16 cells. The shift of such a cell is that of two separate faces with the oxide between them, and not of a bonded gate stack.", "check_against_measurements": "This method missed its check: for six elements, differences between mean shifts were 0.32 V off, where 0.25 was allowed and predicting no change gives 0.44. That supports a large change's direction, and not its size. The other quantities are unchecked.", "limits": "There is no silicon channel, gate metal or fixed charge, and the layer was put at the interface by hand. The potentials have no explicit long-range electrostatics. PET-MAD's energies favour large dipoles more than r²SCAN's do, so it probably exaggerates differences between layers. The slab's free faces can set its gap. The melt's height is fixed by an assumed volume for each oxide, which the added thickness mostly repeats.", "note": "This is one small glass. Its step scatters from glass to glass by 0.6 to 1.2 V, depending on the layer, so only the mean of many is a prediction. A state's shares are as the DFT code divides it among the atoms, and another division would give other shares.", "zero_of_the_shifts": "The blank only adds HfO₂ to HfO₂, which should shift nothing, yet its vacuum step lies 0.26 ± 0.05 V from that of the stack with no layer, for an unknown cause. So the zero of these shifts is unsure by about that much, and those from the blank were mostly more negative than the measured ones.", "r2SCAN": {"vacuum_step_hafnia_less_silica_eV": -1.169, "slab_gap_eV": 4.3, "highest_filled_state_shares": {"O": 0.93, "Si": 0.0, "Hf": 0.06, "P": 0.0, "Ta": 0.01}, "lowest_empty_state_shares": {"O": 0.35, "Si": 0.0, "Hf": 0.19, "P": 0.0, "Ta": 0.46}, "threshold_shift_V": -0.245, "largest_force_left_eV_per_angstrom": 0.073, "dopants": {"P": {"effective_coordination_number": 3.82, "oxygen_bond_angstrom": 1.533, "share_of_its_oxygens_on_Si": 0.32, "share_of_its_oxygens_on_Hf": 0.32}, "Ta": {"effective_coordination_number": 5.62, "oxygen_bond_angstrom": 1.99, "share_of_its_oxygens_on_Si": 0.0, "share_of_its_oxygens_on_Hf": 1.0}}, "Si_O_Si_bridges": 45, "oxygens_on_one_Si": 7, "O_O_bonds": 0}, "structure_from_the_learned_potentials": {"cell_angstrom": [10.5, 10.5, 30.0], "elements": "O O O O O Si Si O Si Si Si O Si Si O O O Si O Si Si O O Si Si Si O O O O O Si O O O O O O O O Si O O O Si O O O O O O O O Si O O O Si Si O Si Si Si O Si O Si O O O O O Hf O O O Hf O Hf O O O O O O O Hf O O O Hf Hf O O O O Hf O O O O O O Hf Hf O Hf O Hf O O Hf O O Hf Hf O O Hf O Hf O Hf O Hf O Hf O O Hf O Hf O O Hf O O O O O O O Hf Hf P O P O P O Ta O O O O P O O P O O O O Ta O O P O O O O O", "tags": "1010110000001111001011010011000100110011101000010101110010110100101101102112222212121122122122212121111111122221112221122112111222121212212112111111111111111111111111111111", "positions_angstrom": [[10.071, 7.93, 11.228], [6.463, 9.793, 5.245], [8.984, 5.796, 12.243], [7.145, 3.904, 5.625], [4.108, 7.265, 10.898], [9.44, 0.706, 9.039], [5.062, 9.721, 6.083], [4.737, 3.018, 6.169], [2.286, 0.317, 6.162], [1.471, 7.931, 7.431], [6.609, 5.971, 8.518], [3.157, 4.156, 7.899], [2.848, 6.303, 11.505], [10.164, 6.933, 12.557], [1.282, 8.077, 9.07], [3.211, 3.211, 13.563], [5.326, 6.929, 8.143], [5.747, 4.28, 6.36], [3.622, 5.618, 12.759], [3.699, 2.698, 7.358], [0.608, 8.822, 10.371], [4.497, 2.488, 11.208], [3.79, 0.089, 5.526], [3.406, 4.732, 14.092], [8.681, 3.822, 6.193], [6.807, 9.943, 8.512], [10.217, 10.022, 9.762], [4.564, 9.495, 11.877], [4.597, 8.189, 5.973], [6.177, 4.528, 7.911], [0.676, 4.201, 8.537], [3.673, 1.909, 9.943], [8.748, 3.639, 7.813], [8.982, 10.395, 5.305], [1.358, 6.597, 12.145], [6.946, 5.778, 10.153], [1.889, 9.407, 6.874], [8.011, 6.479, 7.797], [9.87, 2.101, 9.704], [7.787, 0.576, 9.144], [2.156, 4.214, 9.176], [4.516, 2.015, 8.577], [3.272, 0.37, 10.117], [9.978, 0.842, 7.522], [9.97, 1.032, 5.906], [5.452, 10.163, 7.622], [8.366, 7.775, 5.482], [2.309, 2.777, 9.912], [2.732, 6.909, 7.179], [1.804, 9.286, 11.42], [0.962, 0.732, 5.298], [3.159, 0.834, 12.739], [6.554, 7.836, 12.108], [3.129, 10.186, 11.58], [9.45, 2.54, 5.546], [2.49, 1.681, 7.036], [8.815, 7.962, 13.356], [7.912, 9.303, 5.824], [5.347, 8.35, 11.056], [6.195, 8.999, 9.787], [9.066, 6.73, 6.537], [8.028, 5.04, 11.189], [4.341, 6.862, 6.834], [4.889, 5.607, 5.929], [4.085, 2.16, 12.743], [9.337, 5.275, 5.855], [9.766, 3.568, 9.049], [4.4, 7.848, 19.286], [0.046, 7.358, 6.867], [2.542, 5.376, 10.202], [9.12, 4.4, 10.236], [7.828, 9.237, 7.457], [9.665, 9.505, 23.215], [5.357, 6.125, 17.324], [1.402, 4.102, 18.995], [0.278, 0.755, 22.936], [6.996, 7.754, 24.306], [5.845, 2.504, 24.746], [4.406, 2.503, 23.226], [3.037, 9.496, 24.688], [6.903, 6.047, 20.944], [0.593, 6.005, 24.752], [9.435, 2.671, 21.168], [5.846, 6.008, 24.746], [1.624, 9.338, 20.502], [5.89, 9.169, 17.456], [6.997, 4.255, 24.312], [3.036, 5.999, 24.7], [6.855, 9.337, 20.424], [0.278, 4.253, 22.939], [9.662, 2.505, 23.218], [2.938, 7.812, 20.683], [3.0, 0.753, 22.741], [5.526, 4.253, 22.93], [3.037, 2.495, 24.704], [4.102, 5.993, 21.107], [9.664, 6.005, 23.214], [9.814, 7.734, 19.103], [0.593, 2.502, 24.755], [6.352, 0.901, 19.206], [1.667, 2.542, 20.982], [1.363, 8.702, 17.68], [0.041, 6.524, 14.258], [2.76, 4.287, 20.54], [0.182, 2.533, 19.595], [4.24, 4.3, 19.207], [6.089, 4.454, 16.368], [5.527, 7.751, 22.92], [4.408, 6.001, 23.225], [3.003, 7.741, 22.74], [8.284, 2.508, 24.684], [8.234, 7.672, 20.509], [7.18, 3.596, 14.67], [1.716, 6.26, 20.143], [1.745, 7.75, 24.325], [1.744, 4.25, 24.331], [8.253, 4.255, 22.727], [0.433, 5.907, 16.737], [5.506, 6.046, 19.41], [8.253, 0.759, 22.726], [6.994, 0.755, 24.309], [9.499, 5.955, 20.977], [2.765, 0.722, 20.55], [8.284, 9.505, 24.676], [0.145, 5.817, 18.899], [9.358, 9.491, 21.016], [7.855, 0.691, 20.649], [3.001, 4.242, 22.747], [0.594, 9.502, 24.753], [4.41, 9.501, 23.218], [0.422, 9.27, 15.366], [1.746, 0.751, 24.327], [4.191, 2.4, 20.847], [0.281, 7.755, 22.931], [8.096, 4.34, 20.627], [5.846, 9.505, 24.739], [8.285, 6.008, 24.678], [9.41, 4.213, 19.029], [8.255, 7.752, 22.724], [8.66, 8.51, 16.223], [6.915, 2.606, 20.799], [5.524, 0.755, 22.924], [0.067, 9.72, 19.174], [6.911, 7.431, 16.746], [7.341, 8.297, 13.378], [7.644, 5.66, 16.315], [1.793, 8.914, 16.238], [9.802, 0.083, 12.604], [6.99, 2.929, 13.361], [6.711, 4.32, 19.047], [5.562, 2.732, 19.299], [7.207, 7.228, 18.776], [4.14, 9.587, 21.121], [4.664, 4.796, 15.042], [8.091, 1.799, 13.19], [9.557, 9.687, 16.025], [8.908, 0.249, 15.005], [7.345, 9.933, 13.242], [1.044, 6.221, 15.381], [5.645, 2.153, 13.348], [3.919, 0.404, 18.925], [2.893, 9.787, 15.881], [9.844, 10.437, 17.269], [5.321, 9.659, 19.114], [6.584, 7.919, 14.612], [1.293, 0.9, 19.1], [8.645, 0.33, 13.433], [7.178, 3.865, 12.119], [5.596, 2.775, 17.411], [9.287, 0.921, 19.356], [1.997, 5.092, 14.903], [2.029, 7.444, 15.576]]}, "structure_after_r2SCAN": {"cell_angstrom": [10.5, 10.5, 30.0], "elements": "O O O O O Si Si O Si Si Si O Si Si O O O Si O Si Si O O Si Si Si O O O O O Si O O O O O O O O Si O O O Si O O O O O O O O Si O O O Si Si O Si Si Si O Si O Si O O O O O Hf O O O Hf O Hf O O O O O O O Hf O O O Hf Hf O O O O Hf O O O O O O Hf Hf O Hf O Hf O O Hf O O Hf Hf O O Hf O Hf O Hf O Hf O Hf O O Hf O Hf O O Hf O O O O O O O Hf Hf P O P O P O Ta O O O O P O O P O O O O Ta O O P O O O O O", "tags": "1010110000001111001011010011000100110011101000010101110010110100101101102112222212121122122122212121111111122221112221122112111222121212212112111111111111111111111111111111", "positions_angstrom": [[10.084, 8.074, 11.117], [6.463, 9.793, 5.245], [9.038, 5.933, 12.169], [7.145, 3.904, 5.625], [4.076, 7.403, 10.738], [9.446, 0.75, 9.036], [5.062, 9.721, 6.083], [4.737, 3.018, 6.169], [2.286, 0.317, 6.162], [1.471, 7.931, 7.431], [6.609, 5.971, 8.518], [3.157, 4.156, 7.899], [2.859, 6.409, 11.343], [10.208, 7.08, 12.416], [1.351, 8.109, 9.067], [3.315, 3.407, 13.566], [5.326, 6.929, 8.143], [5.747, 4.28, 6.36], [3.685, 5.747, 12.562], [3.699, 2.698, 7.358], [0.691, 8.93, 10.324], [4.544, 2.615, 11.194], [3.79, 0.089, 5.526], [3.544, 4.968, 13.956], [8.681, 3.822, 6.193], [6.807, 9.943, 8.512], [10.33, 10.104, 9.671], [4.566, 9.527, 11.943], [4.597, 8.189, 5.973], [6.177, 4.528, 7.911], [0.676, 4.201, 8.537], [3.712, 1.969, 9.966], [8.748, 3.639, 7.813], [8.982, 10.395, 5.305], [1.379, 6.712, 11.954], [6.948, 5.884, 10.129], [1.889, 9.407, 6.874], [8.011, 6.479, 7.797], [9.834, 2.15, 9.715], [7.802, 0.571, 9.144], [2.155, 4.219, 9.16], [4.516, 2.015, 8.577], [3.369, 0.424, 10.162], [9.978, 0.842, 7.522], [9.97, 1.032, 5.906], [5.452, 10.163, 7.622], [8.366, 7.775, 5.482], [2.327, 2.806, 9.932], [2.732, 6.909, 7.179], [1.834, 9.403, 11.428], [0.962, 0.732, 5.298], [3.226, 0.997, 12.731], [6.582, 7.936, 11.996], [3.169, 10.287, 11.636], [9.45, 2.54, 5.546], [2.49, 1.681, 7.036], [8.844, 8.163, 13.19], [7.912, 9.303, 5.824], [5.314, 8.439, 11.013], [6.169, 9.066, 9.767], [9.066, 6.73, 6.537], [8.047, 5.184, 11.146], [4.341, 6.862, 6.834], [4.889, 5.607, 5.929], [4.155, 2.321, 12.746], [9.337, 5.275, 5.855], [9.754, 3.608, 9.054], [4.799, 8.556, 18.844], [0.046, 7.358, 6.867], [2.572, 5.433, 10.09], [9.116, 4.489, 10.206], [7.828, 9.237, 7.457], [10.019, 10.217, 22.726], [5.607, 6.758, 16.918], [1.732, 4.827, 18.578], [0.632, 1.467, 22.447], [7.35, 8.466, 23.817], [6.199, 3.217, 24.256], [4.76, 3.215, 22.737], [3.391, 10.208, 24.199], [7.243, 6.682, 20.482], [0.947, 6.717, 24.262], [9.738, 3.288, 20.661], [6.2, 6.72, 24.256], [2.019, 10.048, 19.966], [6.279, 9.854, 17.064], [7.351, 4.967, 23.822], [3.39, 6.711, 24.21], [7.235, 10.021, 19.971], [0.632, 4.965, 22.45], [10.016, 3.217, 22.729], [3.312, 8.52, 20.2], [3.354, 1.465, 22.251], [5.88, 4.965, 22.44], [3.391, 3.207, 24.215], [4.453, 6.696, 20.629], [10.018, 6.717, 22.725], [10.166, 8.45, 18.68], [0.947, 3.214, 24.266], [6.88, 1.559, 18.7], [1.992, 3.222, 20.513], [1.713, 9.312, 17.166], [0.163, 6.851, 14.068], [3.097, 4.996, 20.095], [0.547, 3.222, 19.098], [4.553, 4.949, 18.77], [6.349, 4.999, 16.106], [5.881, 8.463, 22.431], [4.762, 6.713, 22.736], [3.357, 8.453, 22.251], [8.638, 3.22, 24.194], [8.579, 8.364, 20.034], [7.365, 3.783, 14.565], [2.07, 6.968, 19.757], [2.099, 8.462, 23.836], [2.098, 4.962, 23.842], [8.607, 4.967, 22.237], [0.673, 6.495, 16.493], [5.823, 6.682, 18.978], [8.607, 1.471, 22.237], [7.348, 1.467, 23.82], [9.834, 6.632, 20.49], [3.111, 1.446, 20.082], [8.638, 10.217, 24.187], [0.451, 6.508, 18.594], [9.731, 10.227, 20.519], [8.315, 1.425, 20.155], [3.355, 4.954, 22.258], [0.948, 10.214, 24.263], [4.764, 10.213, 22.728], [0.681, 9.75, 14.868], [2.1, 1.463, 23.838], [4.511, 3.132, 20.478], [0.635, 8.467, 22.442], [8.377, 4.981, 20.122], [6.2, 10.217, 24.25], [8.639, 6.721, 24.189], [9.724, 4.874, 18.585], [8.609, 8.465, 22.234], [9.046, 8.854, 15.905], [7.212, 3.277, 20.332], [5.878, 1.467, 22.435], [0.445, 10.413, 18.658], [7.169, 7.994, 16.344], [7.424, 8.634, 13.103], [7.84, 6.238, 15.778], [2.076, 9.395, 15.694], [9.975, 0.48, 12.228], [7.05, 3.142, 13.272], [6.989, 4.925, 18.489], [5.813, 3.261, 18.862], [7.559, 7.834, 18.343], [4.504, 10.314, 20.615], [4.849, 5.16, 14.814], [8.151, 2.075, 12.883], [9.823, 10.084, 15.595], [8.979, 0.482, 14.576], [7.532, 10.203, 12.657], [1.253, 6.646, 15.118], [5.722, 2.348, 13.34], [4.463, 1.368, 18.566], [3.196, 10.187, 15.231], [10.122, 10.957, 16.759], [5.744, 10.384, 18.706], [6.658, 8.618, 14.388], [1.697, 1.606, 18.576], [8.774, 0.632, 13.014], [7.106, 4.115, 12.057], [5.771, 3.277, 17.003], [9.699, 1.617, 18.798], [2.152, 5.445, 14.742], [2.244, 7.874, 15.12]]}, "run_times": ["melt and quench of 2 cells with the learned potential PET-MAD, 64 runs (172 atoms): 2,113 to 5,304 s each on 4 vCPUs (AMD EPYC, Intel Xeon).", "r²SCAN relaxation, 128 runs (172 atoms): 117 to 1,075 s each on 16 vCPUs (AMD EPYC, Intel Xeon).", "HSE06 single point, 4 runs (172 atoms): 440 to 732 s each on 16 vCPUs (AMD EPYC, Intel Xeon)."]}